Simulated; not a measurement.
{"formula": "CuGaTe2", "space_group": "I-42d", "property": "point defect", "of": {"defect": "F on Te's site"}, "method": {"name": "r²SCAN+rVV10 supercell at one k-point, searched from several starting structures in PBEsol, corrected for its size, and set against HSE06's band edges", "program": "VASP 6.6.1, with our DFT code for the band edges and the permittivity, and pydefect 0.10.1 for the correction", "known_error": "Twenty donors' levels were 0.15 eV from measured ones on average, but the seven deeper than 0.1 eV were 0.4 off and the worst 1.4; formation energies were 0.5 eV off for Schottky and Frenkel pairs, nearly all in halides, and a like calculation of neutral oxygen vacancies was 0.8 eV off."}, "notes": ["Charges from +1 to −3 were calculated, in a supercell of 48 atoms whose images lie 11.2 Å apart. There, at one mean-value k-point, away from Γ, VASP relaxed 18 defect structures with PBEsol, and then, with r²SCAN+rVV10, the best at each charge that the defect held. A relaxation stops, often at its first step in the second functional, once it is predicted to gain under 4 meV more in the first or 8 meV in the second, and that gain is counted. One that runs out of steps may have up to 50 meV left. The size correction (after Kumagai and Oba) uses a static permittivity of 13.0 to 13.7 by axis.", "F₂ is taken as no richer than at 1000 K and 1 bar, and all else is at 0 K.", "The remaining notes are on the crystal's structure and ground state.", "r²SCAN+rVV10 puts Cu's and Ag's filled d levels too high, so such a compound's gap is typically 0.6 to 1.1 eV too narrow, and can close.", "With spin–orbit coupling a gap in r²SCAN+rVV10 is usually too narrow, so it needn't be nearer the real one than the gap without."], "caution": "Some of these results are doubtful; see the notes after them.", "structure": {"cell": {"a": 5.998, "c": 11.964}, "sites": [["Cu", "4a", 0, 0, 0], ["Ga", "4b", 0, 0, 0.5], ["Te", "8d", 0.2383, 0.25, 0.125]], "relaxed_in": "r²SCAN+rVV10", "starting_structure": "a calculated one from the Materials Project"}, "values": {"host_band_gap_eV": 1.39, "stable_charges": [1, -1, -3], "further_charges_may_be_stable": true, "transition_levels": [{"charges": "+1/-1", "above_valence_band_eV": 0.56, "below_conduction_band_eV": 0.83}, {"charges": "-1/-3", "above_valence_band_eV": 1.28, "below_conduction_band_eV": 0.11}], "formation_energy_with_fermi_level_at_valence_band_top_eV": {"+1": 1.73, "-1": 2.86, "-2": 4.19, "-3": 5.43}, "formation_energy_with_fermi_level_in_mid_gap_eV": 2.16, "growth_for_these_energies": {"favours_the_defect": "most", "chemical_potentials_from_elements_at_0_K_eV": {"F": -3.79, "Te": -0.43}, "in_equilibrium_with": ["solid Cu₃Ga from the Materials Project", "solid GaF₃ from the Materials Project"]}}, "ground_state": {"method": "r²SCAN+rVV10", "program": "our DFT code", "energy_above_hull_meV_per_atom": 0, "magnetic_order": "none"}, "notes_on_the_results": {"notes": ["Aligned by the mean electrostatic potential, HSE06's valence-band top lies 0.40 eV below r²SCAN+rVV10's, and its conduction-band bottom 0.21 eV above r²SCAN+rVV10's, whose gap is 0.79 eV with the supercell's settings. These values leave out spin–orbit coupling, which narrows the ground state's gap by 0.19 eV. Unless it is said below, a deep level stays put while those edges move, so its depth changes by that edge's shift.", "The level (+1/−1) takes more than one electron at once (negative U), and there the charge 0 lies 0.14 eV higher. The level (−1/−3) takes more than one electron at once, but there the charge −2 lies 0.05 eV higher, so near that a negative U isn't shown.", "At a charge of +1, it has 2 Ga at 2.00 to 2.03 Å, where Te had 2 Cu at 2.55 Å and 2 Ga at 2.64 Å (of which 2 Cu are now 3.80 to 3.84 Å away), and lies 1.1 Å off the site. At a charge of −1, it has 1 Ga at 1.92 Å and 1 Cu at 2.10 Å, where Te had 2 Cu at 2.55 Å and 2 Ga at 2.64 Å (of which 1 Cu is now 3.31 Å away and 1 Ga is now 3.19 Å away), and lies 1.1 Å off the site, and one Ga atom has moved 1.0 Å towards the defect's site. At a charge of −3, it has 1 Ga at 1.95 Å and 1 Cu at 2.04 Å, where Te had 2 Cu at 2.55 Å and 2 Ga at 2.64 Å (of which 1 Cu is now 2.99 Å away and 1 Ga is now 3.06 Å away), and lies 1.2 Å off the site, and one Ga atom has moved 2.0 Å towards the defect's site.", "At a charge of 0 the defect can capture a hole from the valence-band top, which frees 0.71 eV. Its luminescence isn't settled, since its level (+1/0) turns on whether one of its orbitals moves with a band edge, which is in doubt, so these numbers are only for information. The atoms then move, by 6.8 amu^½ Å in mass-weighted distance, and give 0.36 eV to phonons, so the emission peaks at 0.35 eV. By the forces that set off that motion, the phonons' mean energy is 12 meV, and so the Huang–Rhys factor is 31. That makes the band 0.15 eV wide at half its height in the cold, and 0.32 eV at 300 K. The two states' parabolas cross 0.08 eV up, which is the classical barrier to capture without light. Any error in HSE06's gap passes into these energies. This capture is at the level (+1/0), 0.71 eV above the valence-band top and 0.69 eV below the conduction-band bottom. That isn't among the levels above, since the state at a charge of 0 misses being stable by 0.14 eV where it comes nearest. In that state, with one unpaired electron and 46% of the atoms' spin on one Ga and one Te, it has 2 Ga at 1.89 to 2.17 Å, where Te had 2 Cu at 2.55 Å and 2 Ga at 2.64 Å (of which 2 Cu are now 3.57 to 3.65 Å away), and lies 1.0 Å off the site.", "That near the conduction-band bottom, and at so high a charge, (−1/−3) may not lie in the gap at all, given the error of the correction for the cell's size.", "These numbers aren't settled, and are only for information. With the Fermi level at the valence-band top, the formation energy came out at 2.44 eV at a charge of 0.", "The size correction reaches 1.8 eV, so the energy at a charge of −3 is less sure. The level (−1/−3) lies inside r²SCAN's own conduction band, and would leave the gap if it moved with that edge to HSE06's. Only the nearest neighbours are listed, so longer bonds may be left out.", "The remaining notes are on the crystal's structure and ground state.", "Learned potentials relaxed some other structures of this formula and put them higher, and DFT didn't calculate them, so one may still be lower."]}, "run_times": {"this_property": ["Our DFT code, r²SCAN single point, 2 runs (8 atoms): 7 s (75 k-points) and 12 s (200 k-points) on 4 vCPUs (AMD EPYC).", "Our DFT code, r²SCAN single point with band energies, 3 runs (8 atoms): from 9 s (147 k-points, bands at 3 k-points) to 21 s (147 k-points, bands at 70 k-points) on 4 vCPUs (AMD EPYC), summing to 39 s.", "Our DFT code, HSE06 single point with band energies (8 atoms, 75 k-points, bands at 2 k-points): 49 s on 16 vCPUs (AMD EPYC).", "Our DFT code, r²SCAN DFPT Γ-point phonons, permittivity and Born charges with their ground state (8 atoms, 147 k-points, further k-points of its own for the field's response): 54 s on 16 vCPUs (AMD EPYC).", "pydefect, finite-size charge corrections, 21 runs: 2 to 3 s each on 4 vCPUs, summing to 54 s.", "Its runs, timed or not, include those on the perfect crystal, and any on an element, but not those behind its hull of competing phases."]}}